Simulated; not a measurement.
{"formula": "Ti4V2Zn3C3", "space_group": "C2/c", "property": "relaxed structure and formation energy", "method": {"name": "r²SCAN", "program": "dft", "known_error": "On alloys and other crystals with few anions or none in our tests, it missed measured formation enthalpies by 0.05 eV per atom and volumes by 1.5% on average. Its competing phases and elements may have used any of our builds. Put on one zero, their energies agreed within 0.13 meV per atom in nine of ten, but about one magnetic run in fifty ended in another state."}, "notes": ["A learned potential took the relaxation's first steps, and DFT finished it. No distortion of lower symmetry was looked for, except any that an order of spins or orbitals brings, so the crystal may be unstable against one.", "The hull is built from a list of measured and predicted phases of these elements, in the same method. Most of those were relaxed by a learned potential and then loosely by DFT, which in a few left the potential's cell as it was.", "In our tests the cohesive energies of 22 transition metals missed by 0.4 eV per atom on average, and a compound carries its elements' errors in proportion.", "The states at the Fermi level are averaged over about 0.1 eV.", "A label such as Ti1 counts that element's sites, in the structure's order.", "Our list of phases has no other structure of this formula, so none was compared."], "values": {"formation_energy_eV_per_atom": -0.579, "energy_above_hull_meV_per_atom": 39, "cohesive_energy_eV_per_atom": 5.19, "band_gap_eV": 0.0, "states_at_fermi_level_per_eV_per_atom": 0.46, "unenhanced_sommerfeld_coefficient_mJ_per_K2_per_mol_of_atoms": 1.08, "density_g_per_cm3": 5.61, "volume_Å3_per_atom": 12.97, "magnetic_order": "none", "dimensions_of_bonding": 3, "is_polar": false, "nearest_neighbours_Å": {"V–C": 1.99, "Ti–C": 2.1, "Zn–Zn": 2.61}, "neighbours": {"Ti1 and Ti2": "3 C at 2.10 to 2.11 Å, 4 V at 2.80 to 3.05 Å, 3 Zn at 2.81 to 2.84 Å and 5 Ti at 2.92 to 3.05 Å", "V": "3 C (1 at 1.99 and 2 at 2.00 Å), 1 V at 2.69 Å, 3 Zn (2 at 2.74 and 1 at 2.76 Å) and 8 Ti (2 at 2.80, 4 at 3.00 and 2 at 3.05 Å)", "Zn1 and Zn2": "6 Zn (2 at 2.61 and 4 at 3.23 Å), 2 V at 2.74 to 2.76 Å and 4 Ti at 2.81 to 2.84 Å", "C1": "2 V at 1.99 Å and 4 Ti at 2.11 Å [CV₂Ti₄ octahedron, angles 86 to 94°]", "C2": "2 V at 2.00 Å and 4 Ti (2 at 2.10 and 2 at 2.11 Å) [CV₂Ti₄ octahedron, angles 84 to 96°]"}, "lowest_mixture_of_other_formulas": [{"formula": "Ti6C5", "space_group": "C2/m", "share_of_atoms": 0.306, "formation_energy_eV_per_atom": -0.984, "structure_is_from": "Alexandria"}, {"formula": "TiZn2", "space_group": "P6_3/mmc", "share_of_atoms": 0.25, "formation_energy_eV_per_atom": -0.29, "structure_is_from": "the Materials Project"}, {"formula": "V2C", "space_group": "Pnma", "share_of_atoms": 0.25, "formation_energy_eV_per_atom": -0.572, "structure_is_by_analogy": true}, {"formula": "Ti3Zn3C", "space_group": "Fd-3m", "share_of_atoms": 0.194, "formation_energy_eV_per_atom": -0.521, "structure_is_from": "the Materials Project"}], "energy_above_that_mixture_meV_per_atom": 39}, "structure": {"cell": {"a": 9.036, "b": 5.217, "c": 13.558, "beta": 103.08}, "sites": [["Ti", "8f", 0.1139, 0.0791, 0.0895], ["Ti", "8f", 0.2174, 0.0855, 0.4105], ["V", "8f", 0.0594, 0.4148, 0.9239], ["Zn", "4e", 0, 0.8724, 0.25], ["Zn", "8f", 0.1442, 0.4387, 0.2492], ["C", "4c", 0.25, 0.25, 0], ["C", "8f", 0.0823, 0.2533, 0.5]], "relaxed_in": "r²SCAN", "before_relaxation": {"source": "a calculated one from the Open Quantum Materials Database", "space_group": "C2/c", "cell": {"a": 9.073, "b": 5.24, "c": 13.642, "beta": 103.03}, "sites": [["Ti", "8f", 0.1136, 0.0789, 0.0888], ["Ti", "8f", 0.2176, 0.0854, 0.4112], ["V", "8f", 0.0598, 0.4146, 0.9243], ["Zn", "4e", 0, 0.8756, 0.25], ["Zn", "8f", 0.1462, 0.4364, 0.2491], ["C", "4c", 0.25, 0.25, 0], ["C", "8f", 0.0821, 0.254, 0.5]]}}, "notes_on_the_results": {"notes": ["Through its 3 C, each Ti shares edges with 2 Ti and 1 V, and corners with 5 Ti (Ti–C–Ti 91 to 180°) and 4 V. Through its 3 C, V shares edges with 2 Ti and 1 V, and corners with 8 Ti and 1 V (V–C–V 180°). That count leaves out Zn.", "The formation energy is relative to ω-Ti (lower in r²SCAN than its usual form), bcc V, hcp Zn and graphite.", "The V₂C in the mixture lies 9 meV per atom below a measured form, which is in space group Pbcn (COD 1533881).", "No lower state came from starting with parallel or opposed spins."]}, "run_times": {"relaxation_and_ground_state": ["The learned potential PET-OMat, first guess at the structure, which DFT may not use (24 atoms): 11 s on 4 vCPUs (AMD EPYC).", "r²SCAN single point, 12 runs: from 7 s (24 atoms, 120 k-points, light settings) to 73 s (24 atoms, 120 k-points, spin-polarised, light settings) on 16 vCPUs, summing to 6.3 min.", "r²SCAN relaxation (24 atoms, 120 k-points, 6 steps): 17 s on 16 vCPUs (AMD EPYC).", "r²SCAN single point with band energies (24 atoms, 160 k-points, bands at 203 k-points): 55 s on 16 vCPUs (Intel Xeon).", "Together these used 2.0 vCPU-hours."]}}